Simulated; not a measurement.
{"material": "amorphous In₁₉Te₈₁", "nominal_atomic_percent": {"In": 19.0, "Te": 81.0}, "how_its_cells_were_made": "A learned potential (a NEP) cooled 6 melts of about 100 atoms (starting temperature 1200 K) at 0.7 K/ps, under 0.3 GPa, and another, PET-MAD, annealed them. VASP, in r²SCAN+rVV10 without spin, then relaxed each glass's atoms and volume at 0 K. The melts were cooled under a load, which was chosen to bring six trial glasses near their measured densities. So fast a quench leaves more disorder than a real glass has, and the composition may really crystallise or unmix.", "cell": "Number 6 of 6. One cell's values scatter about the glass's.", "atoms_in_the_cell": {"In": 18, "Te": 79}, "structure": {"method": "A learned potential's quench, last relaxed in r²SCAN+rVV10 by our DFT code.", "cubic_cell_side_angstrom": 15.247, "positions_angstrom": {"In": [[6.84, 0.3, 5.33], [7.89, 14.92, 11.54], [6.45, 11.81, 6.11], [11.16, 4.91, 4.51], [14.71, 15.0, 10.17], [7.37, 5.5, 14.85], [13.15, 1.67, 4.97], [14.57, 6.7, 1.85], [9.3, 12.15, 13.83], [3.91, 6.39, 8.73], [11.41, 0.93, 13.13], [0.07, 2.95, 12.89], [10.66, 13.82, 4.13], [0.69, 14.65, 2.66], [3.0, 5.14, 0.04], [3.74, 10.7, 3.86], [4.03, 3.05, 11.55], [9.76, 9.92, 4.23]], "Te": [[14.3, 12.83, 1.25], [14.71, 13.91, 12.75], [2.2, 4.52, 9.95], [9.17, 8.52, 6.69], [6.87, 13.75, 14.05], [3.84, 12.76, 5.74], [10.69, 11.6, 0.92], [1.07, 9.8, 4.09], [10.53, 13.76, 11.88], [3.43, 14.4, 2.16], [8.59, 6.17, 4.29], [5.11, 8.07, 1.28], [10.53, 7.91, 2.34], [14.39, 2.55, 10.23], [2.58, 2.59, 14.16], [1.08, 10.81, 6.69], [8.77, 2.46, 5.63], [6.58, 5.27, 8.43], [11.8, 2.79, 2.71], [6.07, 5.0, 12.28], [14.57, 14.32, 5.13], [13.95, 9.08, 0.45], [8.36, 2.44, 11.23], [4.04, 11.84, 1.32], [3.79, 10.5, 8.31], [9.94, 4.47, 14.64], [7.34, 11.27, 3.44], [1.71, 13.99, 8.84], [12.55, 13.97, 8.63], [2.05, 6.45, 2.32], [2.9, 12.41, 12.83], [3.66, 2.5, 7.33], [11.3, 7.77, 13.78], [0.56, 7.35, 10.94], [11.89, 11.49, 4.96], [9.95, 4.37, 8.25], [8.01, 14.06, 3.03], [12.77, 7.29, 4.02], [0.28, 6.46, 6.49], [11.68, 14.16, 1.41], [13.32, 6.85, 9.9], [1.07, 10.48, 1.05], [7.82, 13.88, 7.33], [7.73, 8.24, 0.23], [11.98, 5.59, 12.04], [8.75, 2.1, 2.36], [5.53, 4.65, 1.6], [13.93, 0.94, 14.38], [0.95, 2.22, 2.31], [11.83, 9.75, 11.85], [4.11, 6.76, 13.21], [4.15, 0.3, 12.01], [8.02, 11.33, 9.95], [2.32, 9.88, 13.73], [10.01, 10.91, 8.07], [5.6, 14.64, 9.8], [10.85, 0.51, 6.2], [2.94, 6.94, 6.14], [14.63, 9.65, 12.54], [9.08, 1.84, 14.66], [3.95, 8.72, 10.42], [12.43, 4.33, 6.98], [14.42, 8.91, 7.42], [0.37, 3.12, 4.84], [4.55, 1.73, 4.74], [8.43, 9.9, 12.3], [5.64, 11.6, 12.74], [6.23, 9.23, 7.22], [13.19, 11.38, 9.28], [0.44, 11.63, 10.61], [6.02, 2.31, 8.99], [1.15, 0.61, 6.73], [14.84, 5.64, 13.55], [6.53, 4.7, 5.64], [11.47, 2.39, 10.71], [5.54, 8.5, 4.06], [13.45, 4.55, 0.5], [5.99, 1.87, 1.49], [9.96, 6.44, 10.06]]}}, "density": {"method": "The volume that VASP's r²SCAN+rVV10 gave after the learned potential's quench.", "known_error": "It was about 4% under the measured density in 32 chalcogenide glasses and films.", "g_per_cm3": 5.69}, "thermal_conductivity": {"method": "Calculated by the harmonic theory of Allen and Feldman, in r²SCAN+rVV10 without spin, by our plane-wave PAW DFT code. That relaxed the cell's atoms again at its volume, to 0.003 eV/Å, and found its force constants by perturbation theory, at 300 eV and Γ. They were interpolated to 4×4×4 wavevectors. The long-ranged forces of the Born charges are left out in this cell, where the filled and empty levels at that k-point, which may be a defect's, lie within 0.5 eV, and the levels there are smeared by 0.05 eV. A mode's diffusivity sums its couplings to the others by the heat flux, and we gave that sum's delta function a Gaussian's standard deviation of 0.27 meV, which is four spacings of the lower half of the modes. The modes have Bose–Einstein statistics, and the structure is frozen at every temperature. Anharmonicity, the long free paths of sound waves, any electrons' heat and a film's interfaces are left out.", "known_error": "It usually reads low, and it failed its check on changes. For about 35 chalcogenide glasses and films at room temperature, it gave a median of about 0.75 of the measured value, and 0.6 to 1.15 for eight in ten. Most bulk selenides read about 0.7, as did Ge₂Sb₂Te₅, the best-measured film, while one laboratory's films and two Te-rich glasses mostly read high. It followed the changes among bulk Ge–Ga–Se glasses, but among like tellurides it did worse than assuming none. Other temperatures are unchecked, and many such glasses soften or crystallise below 600 K.", "cautions": ["Some of these results are doubtful; see the notes after them."], "at_300_k_w_per_m_k": 0.13, "along_x_y_and_z_at_300_k_w_per_m_k": [0.146, 0.122, 0.123], "by_temperature_w_per_m_k": {"100 K": 0.123, "150 K": 0.127, "200 K": 0.129, "250 K": 0.13, "300 K": 0.13, "400 K": 0.13, "500 K": 0.131, "600 K": 0.131}, "notes_on_the_results": {"cautions": ["In this cell, some interpolated modes away from Γ are imaginary, and are left out."]}}, "run_times": ["r²SCAN+rVV10 relaxation, perturbation theory and Allen–Feldman sums in our DFT code (97 atoms): 3,474 s on 16 vCPUs (AMD EPYC)."]}